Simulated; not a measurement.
{"formula": "C9H9BrO3", "space_group": "P2_1", "property": "band gap", "method": {"name": "HSE06, without phonons or spin–orbit coupling, but for the values that name the coupling", "program": "dft", "known_error": "In our tests on crystals of molecules or rare-gas atoms, HSE06's gap was 2 to 4.6 eV narrower than our G₀W₀'s and 3.8 narrower than one measured band gap, though 0.3 above one edge of absorption."}, "notes": ["HSE06's band edges were sought on its k-mesh, at points where the ground state's bands lie at or near their edges, and where its own levels pointed to a narrower gap. So a place that symmetry doesn't fix is usually taken from those bands, and is only rough.", "Coordinates of k are in the reciprocal axes of the conventional cell."], "structure": {"cell": {"a": 6.524, "b": 4.694, "c": 14.896, "beta": 101.44}, "sites": [["C", "2a", 0.0193, 0, 0.3869], ["C", "2a", 0.1996, 0.8677, 0.0728], ["C", "2a", 0.2057, 0.4233, 0.6551], ["C", "2a", 0.2405, 0.7384, 0.1579], ["C", "2a", 0.3435, 0.5124, 0.5888], ["C", "2a", 0.3448, 0.0642, 0.0532], ["C", "2a", 0.4205, 0.7928, 0.223], ["C", "2a", 0.4377, 0.4911, 0.7985], ["C", "2a", 0.4757, 0.6271, 0.8834], ["H", "2a", 0.0364, 0.23, 0.3954], ["H", "2a", 0.0667, 0.8988, 0.4537], ["H", "2a", 0.0584, 0.8206, 0.0233], ["H", "2a", 0.1211, 0.9279, 0.3416], ["H", "2a", 0.2218, 0.1926, 0.6648], ["H", "2a", 0.3165, 0.1723, -0.0125], ["H", "2a", 0.3636, 0.781, 0.8981], ["H", "2a", 0.447, 0.6784, 0.2873], ["H", "2a", 0.5014, 0.8199, 0.5533], ["O", "2a", 0.2573, 0.5668, 0.7402], ["O", "2a", 0.3615, 0.3564, 0.5249], ["O", "2a", 0.4251, 0.7671, 0.6032], ["Br", "2a", 0.0433, 0.4798, 0.1902]], "relaxed_in": "r²SCAN+rVV10", "starting_structure": "a measured one from the Crystallography Open Database"}, "values": {"band_gap_eV": 4.6, "gap_type": "indirect", "valence_top_at": "zone-boundary point k = (0.5, 0.5, 0)", "conduction_bottom_at": "zone-boundary point k = (0.5, 0, −0.5)", "least_direct_gap_eV": 4.8, "least_direct_gap_at": "near k = (0.49, 0.47, 0.01)", "band_gap_with_spin_orbit_eV": 4.6}, "ground_state": {"method": "r²SCAN+rVV10", "program": "dft", "energy_above_hull_meV_per_atom": 218, "band_gap_eV": 3.78, "magnetic_order": "none"}, "notes_on_the_results": {"notes": ["Spin–orbit coupling doesn't change the gap in r²SCAN on this structure, and so is taken not to change HSE06's.", "The remaining notes are on the crystal's structure and ground state.", "Its volume ends 9% smaller than in the measured structure from which it began. The calculation leaves out thermal and zero-point expansion."]}, "run_times": {"this_property": ["HSE06 single point with band energies (44 atoms, 12 k-points, bands at 8 k-points): 27 s on 16 vCPUs (AMD EPYC).", "r²SCAN single point (44 atoms, 24 k-points): 20 s on 4 vCPUs (AMD EPYC).", "r²SCAN single point (44 atoms, 100 k-points): 18 s on 16 vCPUs (AMD EPYC).", "r²SCAN single point with band energies, 4 runs (44 atoms, 24 k-points): from 10 s (bands at 8 k-points) to 21 s (bands at 74 k-points) on 16 vCPUs (AMD EPYC), summing to 55 s.", "r²SCAN+SOC single point with band energies (44 atoms, 24 k-points, with a search for the band edges over many further k-points): 1.9 min on 16 vCPUs (AMD EPYC).", "Together these used 58 vCPU-minutes.", "Of these, the runs added for a study of the band edges with spin–orbit coupling (methods run: r²SCAN, r²SCAN+SOC) used 51 vCPU-minutes.", "A calculation may also rest on runs that weren't added for it."]}}